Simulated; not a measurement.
{"series": "CCHCHC(C)O*, on the clean faces of conductors", "what_changes": "the face", "about": "These values are gathered from the members' own records, and the series may have further members that aren't given here. A pair of members is compared in the methods that have both. The methods disagree on it if two put it in opposite orders, each by more than any stated margin, and it's otherwise too close to tell if one is within that margin. Signs are counted likewise. A percentage is null where the mean size is within the margin. Agreement between methods doesn't show that they're right.", "quantities": [{"quantity": "the energy of 5 CH4(g) + H2O(g) → CCHCHC(C)O* + 10 H2(g), in eV", "methods_and_checks": ["Plane-wave PAW DFT. rev-vdW-DF2 made the structures and vibrations, from starts that learned potentials proposed, and r²SCAN+rVV10, optB88-vdW and RPBE are single points on those structures. optB88-vdW is close kin to rev-vdW-DF2, so their agreement shows little, and RPBE has no dispersion, so it binds large fragments too weakly. A star marks what is adsorbed. Each fragment is alone in its cell on a clean face, where a film that grows is crowded and rough. Energies are electronic, with no zero-point energy unless they say so. Against 9 binding energies of H, O and small molecules on Ru, Rh and Ir, derived from measurements, the mean absolute error was 0.33 eV (29% of the mean size) in rev-vdW-DF2, 0.49 (43%) in r²SCAN+rVV10, 0.33 (29%) in optB88-vdW and 0.29 (25%) in RPBE. In rev-vdW-DF2, all of them were too strong. RPBE's error is mostly that of NH₃ and two alkanes, which it binds too weakly or not at all. In rev-vdW-DF2, 7 differences between them of over 0.2 eV (0.61 on average) were 25% off, and 100% had the right sign. So rev-vdW-DF2 missed our pass mark (0.2 eV and 25%, with differences under 50% off and 85% right in sign). Trends between faces are barely tested. No measured case had a halogen, a precursor or a large ligand, or was on Mo or a compound."], "members": [{"member": "Ir(211)", "rev-vdW-DF2": 5.04, "r²SCAN+rVV10": 5.5, "optB88-vdW": 5.28, "RPBE": 7.23}, {"member": "Rh(211)", "rev-vdW-DF2": 4.9, "r²SCAN+rVV10": 5.37, "optB88-vdW": 5.06, "RPBE": 7.11}], "agreement": {"margin": 0.05, "all methods but RPBE": {"on_each_member's_sign": {"agree": 2, "disagree": 0}, "on_each_pair's_order": {"agree": 1, "disagree": 0}}, "all methods": {"on_each_member's_sign": {"agree": 2, "disagree": 0}, "on_each_pair's_order": {"agree": 1, "disagree": 0}}, "r²SCAN+rVV10 against rev-vdW-DF2": {"on_each_member's_sign": {"agree": 2, "disagree": 0}, "on_each_pair's_order": {"agree": 1, "disagree": 0}, "mean_difference": 0.465, "mean_absolute_difference_as_percent_of_the_mean_size": 9.4, "mean_absolute_difference_in_changes_between_members_as_percent_of_their_mean_size": 7.1}, "optB88-vdW against rev-vdW-DF2": {"on_each_member's_sign": {"agree": 2, "disagree": 0}, "on_each_pair's_order": {"agree": 1, "disagree": 0}, "mean_difference": 0.2, "mean_absolute_difference_as_percent_of_the_mean_size": 4.0, "mean_absolute_difference_in_changes_between_members_as_percent_of_their_mean_size": 57.1}, "RPBE against rev-vdW-DF2": {"on_each_member's_sign": {"agree": 2, "disagree": 0}, "on_each_pair's_order": {"agree": 1, "disagree": 0}, "mean_difference": 2.2, "mean_absolute_difference_as_percent_of_the_mean_size": 44.3, "mean_absolute_difference_in_changes_between_members_as_percent_of_their_mean_size": 14.3}}}]}